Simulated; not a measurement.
{"formula": "La3Pd4Ge4", "space_group": "Immm", "property": "vacancy", "of": {"defect": "La vacancy", "site": ["La", "4j", 0.5, 0, 0.3518], "charge": 0}, "method": {"name": "r²SCAN supercell, relaxed in a fixed cell", "program": "dft", "known_error": "In 25 pure metals the vacancy's energy was 0.3 eV from the measured one on average and up to 1.1 eV off; no alloy or metallic compound was checked, and of magnetic compounds only two oxides, whose O vacancies were 0.3 and 0.9 eV too high."}, "notes": ["It is in a supercell of 55 atoms that repeats every 9.6 Å.", "In the compound the chemical potential of La is at most its element's, and wherever it is lower, the vacancy costs less by as much.", "An element's sites are numbered in the order in which the structure lists them."], "values": {"formation_energy_with_its_atom_put_in_its_element_eV": 4.27, "the_same_with_no_atom_moved_eV": 4.33, "element_as": "double hcp La (space group P6_3/mmc)", "change_of_net_moment_muB": 0.0}, "structure": {"cell": {"a": 4.252, "b": 4.399, "c": 25.158}, "sites": [["La", "2a", 0, 0, 0], ["La", "4j", 0.5, 0, 0.3518], ["Pd", "4i", 0, 0, 0.2495], ["Pd", "4j", 0.5, 0, 0.0975], ["Ge", "4i", 0, 0, 0.45], ["Ge", "4j", 0.5, 0, 0.1971]], "relaxed_in": "r²SCAN", "starting_structure": "a calculated one from the Materials Project"}, "ground_state": {"method": "r²SCAN", "program": "dft", "energy_above_hull_meV_per_atom": 0, "magnetic_order": "none"}, "notes_on_the_results": {"notes": ["Of the sites that DFT relaxed, the cheapest is La2.", "Relaxing moves the nearest atoms: 7 Ge by 0.01 Å outwards on average; 8 Pd by 0.01 Å inwards on average.", "A learned potential (PET-OMat) gave DFT its first guesses, and found no other low minimum by pushing the atoms around this vacancy. Also relaxed: La1, 0.35 eV higher (its largest move is Ge's 0.06 Å). That comparison is only on the relaxation's coarser k-points."]}, "run_times": {"this_property": ["The learned potential PET-OMat, relaxations of a supercell with a vacancy (54 atoms, 2 defect positions): 48 s on 16 vCPUs (AMD EPYC).", "r²SCAN relaxation in a fixed cell, 2 runs (54 atoms, 18 k-points): 5 s (4 steps) and 6 s (5 steps) on one H100 GPU.", "r²SCAN relaxation in a fixed cell (55 atoms, 18 k-points, 4 steps): 69 s on 16 vCPUs (Intel Xeon).", "r²SCAN single point, 8 runs: from 36 s (11 atoms, 90 k-points) to 8.3 min (54 atoms, 18 k-points, spin-polarised) on 4 vCPUs, summing to 36 min.", "r²SCAN single point (54 atoms, 120 k-points): 11 s on one H100 GPU.", "Together these used 2.9 vCPU-hours and 22 s of an H100.", "Its runs, timed or not, include those on the perfect crystal, but not any shared ones behind its element's energy."]}}